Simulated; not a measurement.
{"formula": "Mn5Si2O10", "space_group": "P2_1/c", "property": "relaxed structure and formation energy", "method": {"name": "r²SCAN+U (U = 1.7 eV on Mn)", "program": "dft", "known_error": "On oxides and halides with a U in our tests, it missed measured formation enthalpies by 0.03 eV per atom and volumes by 1% on average. Its competing phases and elements may have used any of our builds. Put on one zero, their energies agreed within 0.13 meV per atom in nine of ten, but about one magnetic run in fifty ended in another state."}, "notes": ["A learned potential took the relaxation's first steps, and DFT finished it. No distortion of lower symmetry was looked for, except any that an order of spins or orbitals brings, so the crystal may be unstable against one.", "The hull is built from a list of measured and predicted phases of these elements, in the same method. Most of those were relaxed by a learned potential and then loosely by DFT, which in a few left the potential's cell as it was.", "The energies of the metals with a U, and of O₂, F₂ and Cl₂, each have a shift that is fitted to measured formation enthalpies.", "A label such as Mn1 counts that element's sites, in the structure's order.", "The formation energy is relative to Mn's fitted energy, diamond Si and O₂'s fitted energy.", "Our list of phases has no other structure of this formula, so none was compared.", "In our tests on oxides, the gap in r²SCAN with a U missed measured ones by 0.5 eV on average, and was about as often too wide as too narrow.", "r²SCAN+U can choose the wrong magnetic order, or give one to a crystal that really has none."], "caution": "Some of these results are doubtful; see the notes after them.", "structure": {"cell": {"a": 7.916, "b": 4.814, "c": 10.533, "beta": 107.04}, "sites": [["Mn", "2a", 0, 0, 0], ["Mn", "4e", 0.208, 0.0287, 0.3317], ["Mn", "4e", 0.4266, 0.0175, 0.104], ["Si", "4e", 0.2114, 0.5784, 0.141], ["O", "4e", 0.0421, 0.7112, 0.1779], ["O", "4e", 0.1967, 0.7077, 0.9946], ["O", "4e", 0.2253, 0.2402, 0.1423], ["O", "4e", 0.3842, 0.7391, 0.2401], ["O", "4e", 0.4032, 0.1973, 0.9415]], "relaxed_in": "r²SCAN+U (U = 1.7 eV on Mn)", "before_relaxation": {"source": "a calculated one from the Materials Project", "space_group": "P2_1/c", "cell": {"a": 8.028, "b": 4.874, "c": 10.69, "beta": 107.37}, "sites": [["Mn", "2a", 0, 0, 0], ["Mn", "4e", 0.2138, 0.0259, 0.3357], ["Mn", "4e", 0.4224, 0.0118, 0.1051], ["Si", "4e", 0.2073, 0.5769, 0.1434], ["O", "4e", 0.0367, 0.7107, 0.1757], ["O", "4e", 0.1988, 0.7067, 0.9987], ["O", "4e", 0.2215, 0.2381, 0.1454], ["O", "4e", 0.3796, 0.7368, 0.2444], ["O", "4e", 0.4038, 0.2022, 0.9438]]}}, "values": {"formation_energy_eV_per_atom": -2.414, "energy_above_hull_meV_per_atom": 32, "band_gap_eV": 1.61, "gap_is_direct": true, "least_direct_gap_eV": 1.61, "density_g_per_cm3": 4.25, "volume_Å3_per_atom": 11.29, "magnetic_order": "antiferromagnetic", "kind_of_order_is_decided_in_this_method": true, "net_moment_μB_per_formula_unit": 0.0, "dimensions_of_bonding": 3, "is_polar": false, "nearest_neighbours_Å": {"Si–O": 1.63, "Mn–O": 1.87}, "neighbours": {"Mn1 and Mn2": "6 O at 2.08 to 2.37 Å [MnO₆ octahedron, uneven bonds, angles 67 to 108°]", "Mn3": "6 O at 1.87 to 2.37 Å [MnO₆ octahedron, uneven bonds, angles 71 to 109°]", "Si": "4 O (2 at 1.63, 1 at 1.64 and 1 at 1.65 Å) [SiO₄ tetrahedron, angles 104 to 117°]", "O1, O3 and O4": "1 Si at 1.63 to 1.65 Å and 3 Mn at 2.06 to 2.37 Å", "O2": "1 Si at 1.64 Å and 3 Mn (1 at 2.08, 1 at 2.11 and 1 at 2.37 Å)", "O5": "3 Mn (1 at 1.87, 1 at 1.88 and 1 at 2.10 Å)"}, "shortest_distances_of_other_pairs_Å": {"Mn–Si": 2.77, "Mn–Mn": 2.77, "Si–Si": 3.84}, "lowest_mixture_of_other_formulas": [{"formula": "Mn2SiO4", "space_group": "Pnma", "share_of_atoms": 0.412, "formation_energy_eV_per_atom": -2.529, "structure_is_from": "the Materials Project"}, {"formula": "Mn7SiO12", "space_group": "I4_1/acd", "share_of_atoms": 0.392, "formation_energy_eV_per_atom": -2.225}, {"formula": "MnSiO3", "space_group": "P-1", "share_of_atoms": 0.196, "formation_energy_eV_per_atom": -2.711, "structure_is_from": "the Materials Project"}], "energy_above_that_mixture_meV_per_atom": 32}, "notes_on_the_results": {"notes": ["Through its 6 O, Mn1 shares edges with 4 Mn and 2 Si, and corners with 4 Mn (Mn–O–Mn 108 to 127°) and 2 Si. Through its 6 O, Mn2 shares edges with 2 Mn and 1 Si, and corners with 8 Mn (Mn–O–Mn 108 to 132°) and 3 Si. Through its 6 O, Mn3 shares edges with 3 Mn and 1 Si, and corners with 6 Mn (Mn–O–Mn 110 to 132°) and 2 Si. Through its 4 O, Si shares edges with 3 Mn, and corners with 6 Mn.", "The relaxed crystal is itself among the listed phases, one from the Materials Project, and the Materials Project or the COD lists a sample in its space group.", "In its magnetic order, a distortion shifts atoms by up to 0.01 Å, which is averaged out in the structure that is given.", "Occupations of the d shells' natural orbitals, out of 1 for each spin, with U = 1.7 eV on Mn: Mn1, majority 1.00 × 3, 0.99 × 2 and minority 0.10, 0.08, 0.03, 0.02 × 2; Mn2, majority 1.00 × 3, 0.99, 0.97 and minority 0.09, 0.08, 0.03 × 2, 0.02; Mn3, majority 1.00 × 2, 0.99, 0.98, 0.47 and minority 0.24, 0.13, 0.09, 0.08, 0.07.", "The electrons with a U may settle in several states, and this is the lowest that a search found in this cell.", "The band gap is direct, at the zone-boundary point k = (0.5, 0.5, 0). Here k is in the reciprocal axes of the conventional cell."]}, "run_times": {"relaxation_and_ground_state": ["The learned potential PET-OMat, first guess at the structure, which DFT may not use (34 atoms): 17 s on 4 vCPUs (Intel Xeon).", "r²SCAN+U single point, 95 runs (spin-polarised): from 7 s (34 atoms, 24 k-points, light settings) to 75 s (34 atoms, 96 k-points) on 16 vCPUs, summing to 30 min.", "r²SCAN+U search for the lowest filling of the orbitals, 2 runs (34 atoms, 9 k-points, spin-polarised, light settings): 50 s to 1.9 min each on 4 vCPUs (AMD EPYC).", "r²SCAN+U relaxation, 7 runs (spin-polarised): from 38 s (34 atoms, 24 k-points, 6 steps) to 57 s (68 atoms, 18 k-points, 7 steps) on 16 vCPUs (AMD EPYC), summing to 5.0 min.", "r²SCAN+U single point with band energies, 3 runs (34 atoms, 96 k-points, spin-polarised): from 77 s (bands at 15 k-points) to 2.6 min (bands at 106 k-points) on 16 vCPUs (AMD EPYC), summing to 5.4 min.", "Together these used 11 vCPU-hours."]}}